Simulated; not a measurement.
{"formula": "Ca3Al2Ge3", "space_group": "Pnma", "property": "orbital make-up of the electronic states", "method": {"name": "r²SCAN, with Löwdin's projections of the states", "program": "our DFT code", "known_error": "In our tests on 61 crystals, our DFT code and VASP agreed within 0.05 eV on a centre and 1 point on a share nine times in ten, but another choice of orbitals often changes a share by 10 to 60% of itself, and typically moves a centre by 0.1 eV, or by 0.3 for an early metal's d and 0.7 for a metal's p."}, "notes": ["Our DFT code projects the states on free atoms' orbitals, made orthogonal by Löwdin's method, and our own script averages over energy, so counts and shares are approximate.", "A shell's centre is the mean energy of the middle 80% of its filled states, over all its element's atoms, and its marks are the means around their 10% and 90% points. Its count includes its share of the bonds, so a formally empty shell has one too.", "Energies are from the Fermi level, and states are counted down to −17 eV. A shell may have gaps between its marks, so its centre is a mean and needn't be a level. Weight in a distant band can pull a mark far out, and the centre too.", "Densities of states are of both spins, and are converged to about 5%, except beside narrow peaks and in dips. Those at the Fermi level are averaged over about 0.1 eV, so beside a steep edge they take in its tail.", "The rest of the states lies in shells that aren't named, such as most elements' outer s, or in no orbital, as between the atoms. Most metals' empty p shells aren't projected on, so their neighbours' counts and shares take in part of that weight.", "The empty d shell of Ca is projected on for the shares, and not for the counts.", "The d shell of Ca is wide enough to take in part of the neighbours' states, so its weight at the Fermi level can be too high."], "caution": "The crystal's structure or ground state is in some doubt; see the notes after the results.", "values": {"filled_shells": {"Al 3p": {"electrons_per_atom": 2.2, "centre_eV": -4.1, "lower_mark_eV": -9.1, "upper_mark_eV": -1.6}, "Ge 4s": {"electrons_per_atom": 1.4, "centre_eV": -8.62, "lower_mark_eV": -10.1, "upper_mark_eV": -4.2}, "Ge 4p": {"electrons_per_atom": 3.7, "centre_eV": -2.4, "lower_mark_eV": -5.2, "upper_mark_eV": -0.8}}, "states_at_the_fermi_level_per_eV_per_atom": 0.034, "mean_states_per_eV_per_atom_in_ranges_from_the_fermi_level": {"−1.5 to 0 eV": 0.35, "−0.3 to 0 eV": 0.055, "0 to 0.3 eV": 0.035, "0 to 1.5 eV": 0.42}, "shares_at_the_fermi_level_percent": {"Ge 4p": 48, "Ca 3d": 28, "Al 3p": 9, "Ge 4s": 3, "the rest": 12}, "states_at_the_fermi_level_per_eV_per_atom_of_its_element": {"Ca 3d": 0.026, "Al 3p": 0.012, "Ge 4s": 0.002, "Ge 4p": 0.043}}, "structure": {"cell": {"a": 11.393, "b": 4.331, "c": 14.775}, "sites": [["Ca", "4c", 0.1055, 0.25, 0.0618], ["Ca", "4c", 0.1231, 0.25, 0.7967], ["Ca", "4c", 0.3947, 0.25, 0.9336], ["Al", "4c", 0.1381, 0.25, 0.2902], ["Al", "4c", 0.1846, 0.25, 0.589], ["Ge", "4c", 0.2988, 0.25, 0.4337], ["Ge", "4c", 0.3602, 0.25, 0.7003], ["Ge", "4c", 0.4287, 0.25, 0.1366]], "relaxed_in": "r²SCAN", "starting_structure": "a calculated one from the Materials Project"}, "ground_state": {"method": "r²SCAN", "program": "our DFT code", "energy_above_hull_meV_per_atom": 0, "magnetic_order": "none"}, "notes_on_the_results": {"notes": ["Within 1.5 eV of the Fermi level the density of states, per eV and atom and averaged over about 0.1 eV, is highest (0.77) at +1.15 eV. Within 1.5 eV of the Fermi level it is lowest (0.026) at −0.05 eV.", "The remaining notes are on the crystal's structure and ground state.", "The ground state's bands, in r²SCAN, touch or overlap only slightly, and that functional can close a real gap."]}, "run_times": {"this_property": ["Our DFT code, r²SCAN single point with density of states, 2 runs (32 atoms, 72 k-points, 450-point k-mesh for the density of states): 2.0 to 2.3 min each on 16 vCPUs (AMD EPYC).", "Of these, the runs added for the analysis of the shells (methods run: r²SCAN) used 33 vCPU-minutes.", "Of these, the runs added for the analysis of the Fermi level (methods run: r²SCAN) used 36 vCPU-minutes.", "A calculation may also rest on runs that weren't added for it."]}}